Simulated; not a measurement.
{"formula": "C9H18N2O4", "space_group": "P2_1", "property": "band gap under pressure", "method": {"name": "r²SCAN+rVV10, from cells of slightly less and more volume with the shape and atoms relaxed, at 0 K", "program": "dft", "known_error": "In our tests of r²SCAN on nine mostly stiff crystals without moments, the gap's dE/d ln V was on average 1.0 eV from the measured one and its dE/dP 7 meV per GPa, though a soft crystal's error per GPa can be many times that."}, "notes": ["The remaining notes are on the crystal's structure and ground state.", "In a crystal of molecules, the gap in r²SCAN+rVV10 was typically 35 to 45% narrower than by G₀W₀ in our tests."], "caution": "Some of these results are doubtful; see the notes after them.", "values": {"gap_slope_with_pressure_meV_per_GPa": null, "gap_slope_with_log_volume_eV": null, "least_direct_gap_slope_with_log_volume_eV": null, "hydrostatic_bulk_modulus_GPa": null}, "structure": {"cell": {"a": 5.348, "b": 6.16, "c": 17.328, "beta": 96.28}, "sites": [["C", "2a", 0.0269, -0.0044, 0.2445], ["C", "2a", 0.0814, 0.6818, 0.8071], ["C", "2a", 0.0611, 0.5, 0.9366], ["C", "2a", 0.1214, 0.2002, 0.6813], ["C", "2a", 0.2033, 0.0903, 0.3122], ["C", "2a", 0.2308, 0.6107, 0.8832], ["C", "2a", 0.2708, 0.2768, 0.5542], ["C", "2a", 0.3206, 0.1417, 0.6287], ["C", "2a", 0.3614, 0.8078, 0.9228], ["H", "2a", -0.0146, 0.346, 0.913], ["H", "2a", 0.0981, 0.1049, 0.0542], ["H", "2a", 0.0748, 0.2858, 0.1801], ["H", "2a", 0.0717, 0.2602, 0.5316], ["H", "2a", 0.1413, 0.8886, 0.2123], ["H", "2a", 0.1131, 0.8578, 0.6088], ["H", "2a", 0.2017, 0.7805, 0.7738], ["H", "2a", 0.1636, 0.4661, 0.9933], ["H", "2a", 0.224, 0.9326, 0.9337], ["H", "2a", 0.3064, 0.4474, 0.5686], ["H", "2a", 0.3383, 0.455, 0.7222], ["H", "2a", 0.3175, 0.1661, 0.4507], ["H", "2a", 0.3764, 0.4953, 0.8698], ["H", "2a", 0.3601, 0.882, 0.5547], ["H", "2a", 0.4113, 0.8094, 0.6474], ["H", "2a", 0.4946, 0.8797, 0.8866], ["H", "2a", 0.4635, 0.7635, 0.9787], ["H", "2a", 0.5124, 0.1698, 0.6554], ["O", "2a", 0.0796, 0.6008, 0.3239], ["O", "2a", 0.1225, 0.1106, 0.3771], ["O", "2a", 0.4187, 0.145, 0.2959], ["O", "2a", 0.4277, 0.2033, 0.4994], ["N", "2a", 0.1751, 0.3723, 0.7274], ["N", "2a", 0.2964, 0.9093, 0.6082]], "relaxed_in": "r²SCAN+rVV10", "starting_structure": "a measured one from the Crystallography Open Database"}, "ground_state": {"method": "r²SCAN+rVV10", "program": "dft", "energy_above_hull_meV_per_atom": 107, "band_gap_eV": 5.01, "magnetic_order": "none"}, "notes_on_the_results": {"notes": ["Under pressure the structure rearranges, with atoms moving by up to 0.15 Å, so the numbers that follow may be far off, and don't count as results. With 2% less and more volume (steps of 0.02 in ln V), and the shape and atoms relaxed, the pressure changes by +0.23 and −0.19 GPa, which is a bulk modulus of 10.4 GPa. Each 1% of volume changes a by 0.08%, b by 0.40% and c by 0.52%, and the angles too. The r²SCAN+rVV10 gap changes by +7 meV when squeezed and by −4 meV when stretched, so dE/d ln V is −0.28 eV and dE/dP is 26.9 meV per GPa. The least direct gap changes by +8 meV when squeezed and by −6 meV when stretched, so its dE/d ln V is −0.35 eV and its dE/dP is 33.6 meV per GPa.", "The remaining notes are on the crystal's structure and ground state.", "The crystal's relaxation moved far from the starting structure.", "Its volume ends 7% smaller than in the measured structure from which it began. The calculation leaves out thermal and zero-point expansion."]}, "run_times": {"this_property": ["r²SCAN+rVV10 relaxation in a fixed cell, 9 runs (66 atoms, 70 k-points): from 62 s (1 step) to 3.1 min (8 steps) on 16 vCPUs (Intel Xeon), summing to 18 min.", "r²SCAN+rVV10 single point with band energies, 3 runs (66 atoms, 18 k-points, bands at 40 k-points): 33 to 54 s each on 16 vCPUs (Intel Xeon), summing to 2.2 min.", "Together these used 5.5 vCPU-hours."]}}